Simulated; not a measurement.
{"material": "amorphous SiO₂/largely crystalline HfO₂ with an oxide layer of 50% Rb and 50% Ta", "family": "dipole layers between amorphous silica and largely crystalline hafnia", "design": {"dopant": "Rb", "codopant": "Ta", "share": 50}, "added_cations_1e14_per_cm2": {"Rb": 3.63, "Ta": 3.63}, "method": "Learned potentials made this structure. NEP89 quenched the two films, and PET-MAD relaxed them, and then, with every mass set to 25 u, melted the middle of the stack at 5000 K, held it at 3200 K for 4.5 ps, cooled it to 1400 K in 9 ps and then to 100 K, and relaxed it. r²SCAN at 500 eV (PAW, Γ point, dipole correction) then relaxed it for up to 12 steps, towards 0.12 eV/Å. Atoms tagged 0 stayed where the potentials put them, and those tagged 2 moved as one body. The undoped stacks' and crystalline oxides' values were calculated beforehand in the DFT code, with the same PAW files. A threshold shift is the vacuum step of a blank, which is the same stack with a layer of HfO₂, less this stack's.", "check_against_measurements": "This method missed its check: for six elements, differences between mean shifts were 0.32 V off, where 0.25 was allowed and predicting no change gives 0.44. That supports a large change's direction, and not its size. The other quantities are unchecked. No measured shift was compared for Rb.", "limits": "There is no silicon channel, gate metal or fixed charge, and the layer was put at the interface by hand. The potentials have no explicit long-range electrostatics. PET-MAD's energies favour large dipoles more than r²SCAN's do, so it probably exaggerates differences between layers. The slab's free faces can set its gap. The melt's height is fixed by an assumed volume for each oxide, which the added thickness mostly repeats.", "note": "This is one small glass. Its step scatters from glass to glass by 0.6 to 1.2 V, depending on the layer, so only the mean of many is a prediction. A state's shares are as the DFT code divides it among the atoms, and another division would give other shares.", "zero_of_the_shifts": "The blank only adds HfO₂ to HfO₂, which should shift nothing, yet its vacuum step lies 0.26 ± 0.05 V from that of the stack with no layer, for an unknown cause. So the zero of these shifts is unsure by about that much, and those from the blank were mostly more negative than the measured ones.", "threshold_shift_of_all_cells_V": {"mean": -1.18, "standard_error": 0.084, "cells": 128, "mean_from_the_stack_with_no_layer": -0.916}, "r2SCAN": {"vacuum_step_hafnia_less_silica_eV": -1.6, "slab_gap_eV": 3.378, "highest_filled_state_shares": {"O": 0.94, "Si": 0.05, "Hf": 0.0, "Rb": 0.01, "Ta": 0.0}, "lowest_empty_state_shares": {"O": 0.34, "Si": 0.02, "Hf": 0.01, "Rb": 0.01, "Ta": 0.62}, "threshold_shift_V": 0.624, "largest_force_left_eV_per_angstrom": 0.111, "dopants": {"Rb": {"effective_coordination_number": 5.15, "oxygen_bond_angstrom": 2.902, "share_of_its_oxygens_on_Si": 0.74, "share_of_its_oxygens_on_Hf": 0.26}, "Ta": {"effective_coordination_number": 5.12, "oxygen_bond_angstrom": 1.959, "share_of_its_oxygens_on_Si": 0.4, "share_of_its_oxygens_on_Hf": 0.5}}, "Si_O_Si_bridges": 43, "oxygens_on_one_Si": 10, "O_O_bonds": 0}, "structure_from_the_learned_potentials": {"cell_angstrom": [10.5, 10.5, 30.0], "elements": "O O O O O O Si O Si Si Si O O O O O Si Si Si O O O O O O Si Si Si O O O Si O O O O Si O O O O Si O O O O Si Si O O Si Si O O Si O O O O O Si Si Si Si O O O Si O O O Si O O Hf O O Hf O Hf O O O Hf O Hf O O O O Hf O Hf Hf Hf Hf O O O O O O Hf O O O Hf O Hf O O O O Hf O O Hf Hf O O O Hf O O Hf O Hf O O O Hf Hf O O O Hf Hf O O O O Hf O O Rb O O O O O O O Ta Ta Rb Rb O O Ta Ta O O O Rb", "tags": "10111001101101000101001001100010000101111001000010001111001111100101010121112212222122111221211121121122211112112222121221122112211122122111222111111111111111111111", "positions_angstrom": [[8.361, 2.638, 10.129], [5.072, 6.774, 6.654], [4.521, 6.899, 10.061], [9.311, 7.897, 10.971], [3.795, 0.254, 15.108], [7.881, 7.636, 6.317], [1.552, 8.604, 6.66], [6.013, 8.71, 10.892], [3.316, 5.783, 9.883], [4.148, 9.952, 6.492], [0.015, 8.954, 11.437], [1.713, 6.178, 9.902], [2.979, 3.093, 6.561], [4.126, 2.504, 12.512], [3.766, 5.393, 8.384], [9.77, 1.144, 8.749], [4.413, 2.364, 6.793], [5.2, 8.826, 12.264], [8.202, 1.289, 9.153], [3.699, 4.582, 10.932], [1.189, 4.68, 8.143], [5.832, 3.13, 6.485], [2.438, 0.554, 12.903], [2.469, 7.542, 7.524], [9.342, 5.638, 5.596], [2.403, 7.673, 12.986], [3.826, 0.948, 12.126], [9.357, 4.074, 6.043], [6.7, 7.83, 8.509], [0.802, 9.751, 7.523], [2.267, 8.712, 14.201], [0.252, 5.694, 9.004], [4.373, 0.968, 5.945], [9.897, 6.681, 8.004], [2.63, 5.498, 6.061], [8.218, 6.076, 12.661], [3.447, 0.871, 8.946], [7.522, 1.947, 12.707], [0.573, 9.793, 10.095], [5.885, 2.934, 10.75], [8.827, 3.102, 19.012], [7.42, 2.819, 6.765], [1.883, 1.278, 8.763], [2.766, 5.878, 16.468], [0.444, 3.66, 5.955], [4.423, 2.023, 8.381], [1.805, 4.212, 6.686], [0.62, 0.262, 8.762], [10.077, 9.96, 12.554], [3.784, 10.035, 8.085], [9.432, 7.019, 6.464], [6.34, 7.835, 6.931], [4.999, 10.399, 12.617], [9.716, 5.417, 10.261], [6.058, 7.406, 9.932], [3.8, 8.038, 12.26], [8.34, 2.939, 5.357], [7.462, 1.465, 7.698], [6.149, 8.005, 13.345], [3.666, 0.703, 10.54], [4.88, 3.75, 11.704], [8.654, 6.419, 11.088], [3.316, 5.522, 14.988], [3.541, 6.37, 7.109], [8.438, 3.956, 7.441], [7.239, 0.576, 10.249], [2.795, 9.296, 5.787], [7.212, 2.052, 11.178], [5.598, 9.187, 6.367], [7.159, 6.328, 10.43], [0.24, 7.899, 5.92], [2.386, 10.313, 14.376], [7.735, 3.216, 22.625], [8.611, 8.405, 20.734], [2.081, 6.81, 20.483], [5.75, 4.731, 12.682], [7.735, 10.217, 22.626], [3.896, 1.462, 23.122], [5.785, 3.192, 19.15], [1.231, 6.711, 24.217], [7.779, 1.464, 24.582], [10.263, 6.713, 22.824], [10.262, 3.213, 22.826], [7.425, 3.237, 20.476], [2.526, 4.962, 24.594], [1.232, 3.211, 24.218], [0.444, 6.829, 18.984], [8.749, 10.459, 18.987], [0.403, 4.686, 17.114], [7.778, 4.964, 24.581], [6.486, 3.211, 24.212], [3.538, 8.544, 20.884], [9.149, 4.962, 23.11], [2.271, 3.326, 20.519], [4.928, 5.139, 19.243], [7.538, 10.311, 20.53], [0.085, 1.462, 24.638], [0.928, 8.534, 20.734], [1.106, 1.465, 20.839], [5.339, 1.461, 24.643], [1.073, 5.011, 20.627], [4.696, 1.173, 17.347], [1.232, 10.211, 24.218], [0.084, 4.963, 24.64], [2.485, 6.715, 22.636], [6.447, 1.479, 20.819], [10.134, 4.863, 19.076], [8.927, 4.92, 20.976], [4.97, 1.324, 19.368], [10.261, 10.211, 22.827], [3.246, 3.979, 18.631], [3.669, 1.691, 20.9], [5.01, 10.212, 22.83], [6.485, 6.711, 24.211], [2.526, 1.465, 24.595], [5.338, 8.461, 24.643], [4.478, 8.516, 18.699], [9.149, 1.462, 23.11], [3.187, 8.949, 17.184], [2.484, 3.216, 22.635], [7.736, 6.716, 22.625], [7.603, 6.49, 20.531], [3.488, 6.732, 19.04], [2.526, 8.464, 24.592], [3.898, 8.461, 23.121], [5.86, 9.924, 19.506], [9.959, 8.651, 19.07], [5.338, 4.962, 24.643], [7.778, 8.463, 24.58], [5.866, 8.25, 17.155], [2.098, 10.178, 20.564], [10.154, 1.502, 19.414], [0.084, 8.46, 24.64], [5.01, 3.212, 22.83], [6.329, 4.964, 20.794], [6.486, 10.21, 24.212], [9.149, 8.462, 23.11], [8.305, 5.881, 18.716], [8.92, 1.454, 21.032], [5.904, 5.424, 17.49], [5.01, 6.711, 22.829], [3.896, 4.961, 23.122], [2.484, 10.218, 22.636], [3.625, 4.92, 21.0], [0.437, 7.341, 15.867], [1.39, 0.131, 15.588], [6.073, 7.144, 19.417], [8.735, 8.068, 17.557], [3.358, 10.476, 19.028], [0.732, 10.263, 18.836], [7.453, 6.388, 15.392], [0.862, 3.124, 19.005], [6.544, 6.199, 13.744], [3.023, 0.33, 16.909], [5.55, 2.552, 15.095], [8.046, 10.163, 14.183], [1.182, 7.887, 11.979], [2.134, 2.103, 17.007], [7.102, 6.896, 17.295], [2.135, 3.984, 17.024], [2.964, 3.91, 15.163], [2.468, 6.215, 13.733], [4.878, 5.895, 14.722], [0.02, 2.15, 12.07]]}, "structure_after_r2SCAN": {"cell_angstrom": [10.5, 10.5, 30.0], "elements": "O O O O O O Si O Si Si Si O O O O O Si Si Si O O O O O O Si Si Si O O O Si O O O O Si O O O O Si O O O O Si Si O O Si Si O O Si O O O O O Si Si Si Si O O O Si O O O Si O O Hf O O Hf O Hf O O O Hf O Hf O O O O Hf O Hf Hf Hf Hf O O O O O O Hf O O O Hf O Hf O O O O Hf O O Hf Hf O O O Hf O O Hf O Hf O O O Hf Hf O O O Hf Hf O O O O Hf O O Rb O O O O O O O Ta Ta Rb Rb O O Ta Ta O O O Rb", "tags": "10111001101101000101001001100010000101111001000010001111001111100101010121112212222122111221211121121122211112112222121221122112211122122111222111111111111111111111", "positions_angstrom": [[8.383, 2.68, 10.073], [5.072, 6.774, 6.654], [4.49, 6.969, 10.025], [9.272, 7.991, 10.965], [3.665, 0.752, 15.055], [7.881, 7.636, 6.317], [1.552, 8.604, 6.66], [5.932, 8.852, 10.788], [3.301, 5.837, 9.869], [4.148, 9.952, 6.492], [-0.05, 9.067, 11.442], [1.691, 6.204, 9.891], [2.979, 3.093, 6.561], [4.209, 2.628, 12.477], [3.766, 5.393, 8.384], [9.77, 1.144, 8.749], [4.413, 2.364, 6.793], [5.138, 8.982, 12.168], [8.202, 1.289, 9.153], [3.694, 4.672, 10.939], [1.189, 4.68, 8.143], [5.832, 3.13, 6.485], [2.402, 0.788, 12.776], [2.469, 7.542, 7.524], [9.342, 5.638, 5.596], [2.372, 7.941, 12.99], [3.847, 1.095, 12.086], [9.357, 4.074, 6.043], [6.7, 7.83, 8.509], [0.802, 9.751, 7.523], [2.336, 9.052, 14.16], [0.252, 5.694, 9.004], [4.373, 0.968, 5.945], [9.897, 6.681, 8.004], [2.63, 5.498, 6.061], [8.233, 6.178, 12.691], [3.447, 0.871, 8.946], [7.482, 2.114, 12.662], [0.57, 9.813, 10.09], [5.918, 3.104, 10.675], [8.604, 3.881, 18.873], [7.42, 2.819, 6.765], [1.883, 1.278, 8.763], [2.765, 6.253, 16.457], [0.444, 3.66, 5.955], [4.423, 2.023, 8.381], [1.805, 4.212, 6.686], [0.62, 0.262, 8.762], [9.984, 10.105, 12.518], [3.784, 10.035, 8.085], [9.432, 7.019, 6.464], [6.34, 7.835, 6.931], [4.982, 10.53, 12.632], [9.687, 5.493, 10.266], [6.023, 7.483, 9.929], [3.72, 8.24, 12.152], [8.34, 2.939, 5.357], [7.462, 1.465, 7.698], [6.087, 8.134, 13.22], [3.721, 0.746, 10.523], [4.925, 3.886, 11.672], [8.643, 6.507, 11.105], [3.285, 5.788, 14.988], [3.541, 6.37, 7.109], [8.438, 3.956, 7.441], [7.201, 0.662, 10.267], [2.795, 9.296, 5.787], [7.208, 2.176, 11.124], [5.598, 9.187, 6.367], [7.117, 6.441, 10.506], [0.24, 7.899, 5.92], [2.336, 10.663, 14.289], [7.462, 4.005, 22.498], [8.345, 9.19, 20.605], [1.837, 7.569, 20.361], [5.756, 4.887, 12.651], [7.461, 11.006, 22.499], [3.623, 2.251, 22.995], [5.589, 3.936, 19.008], [0.958, 7.5, 24.09], [7.506, 2.253, 24.455], [9.99, 7.502, 22.696], [9.989, 4.002, 22.698], [7.191, 3.998, 20.339], [2.253, 5.751, 24.466], [0.958, 4.0, 24.091], [0.217, 7.599, 18.856], [8.485, 11.244, 18.845], [0.223, 5.402, 17.008], [7.505, 5.752, 24.453], [6.212, 4.0, 24.085], [3.28, 9.31, 20.748], [8.875, 5.751, 22.983], [2.016, 4.073, 20.422], [4.674, 5.853, 19.125], [7.278, 11.096, 20.391], [-0.188, 2.25, 24.511], [0.668, 9.291, 20.624], [0.836, 2.221, 20.701], [5.066, 2.25, 24.516], [0.82, 5.773, 20.498], [4.377, 1.964, 17.217], [0.958, 11.0, 24.091], [-0.189, 5.752, 24.512], [2.212, 7.504, 22.509], [6.184, 2.251, 20.69], [9.904, 5.644, 18.953], [8.674, 5.699, 20.85], [4.696, 2.104, 19.239], [9.988, 11.0, 22.7], [3.055, 4.512, 18.588], [3.407, 2.44, 20.794], [4.736, 11.0, 22.703], [6.212, 7.499, 24.084], [2.253, 2.254, 24.468], [5.065, 9.249, 24.516], [4.266, 9.239, 18.599], [8.876, 2.251, 22.983], [2.906, 9.61, 17.141], [2.21, 4.005, 22.508], [7.463, 7.504, 22.498], [7.338, 7.264, 20.418], [3.243, 7.452, 18.923], [2.253, 9.253, 24.465], [3.625, 9.25, 22.994], [5.609, 10.715, 19.352], [9.692, 9.407, 18.952], [5.065, 5.75, 24.516], [7.504, 9.252, 24.453], [5.644, 8.936, 17.015], [1.836, 10.931, 20.432], [9.909, 2.263, 19.262], [-0.189, 9.249, 24.513], [4.736, 4.0, 22.703], [6.08, 5.72, 20.65], [6.212, 10.999, 24.085], [8.876, 9.25, 22.983], [8.084, 6.677, 18.614], [8.662, 2.239, 20.885], [5.72, 6.166, 17.443], [4.737, 7.5, 22.702], [3.623, 5.75, 22.995], [2.21, 11.006, 22.509], [3.355, 5.693, 20.882], [0.564, 8.007, 15.973], [1.246, 0.579, 15.384], [5.805, 7.929, 19.354], [8.516, 8.823, 17.402], [3.104, 11.229, 18.897], [0.47, 10.992, 18.723], [7.352, 6.896, 15.359], [0.636, 3.898, 18.881], [6.535, 6.386, 13.709], [2.769, 0.994, 16.792], [5.619, 2.852, 14.995], [7.974, 10.349, 14.184], [1.106, 8.037, 12.034], [1.655, 2.6, 16.977], [6.914, 7.606, 17.156], [1.873, 4.499, 17.013], [2.77, 4.235, 15.194], [2.457, 6.515, 13.765], [4.869, 6.03, 14.696], [-0.084, 2.36, 12.244]]}, "run_times": ["melt and quench of 2 cells with the learned potential PET-MAD, 64 runs (164 atoms): 2,657 to 6,683 s each on 4 vCPUs (AMD EPYC, Intel Xeon).", "r²SCAN relaxation, 128 runs (164 atoms): 102 to 1,099 s each on 16 vCPUs (AMD EPYC, Intel Xeon).", "HSE06 single point, 4 runs (164 atoms): 450 to 1,037 s each on 16 vCPUs (AMD EPYC, Intel Xeon)."]}